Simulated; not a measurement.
{"series": "A film of polar (Pca2₁) Hf₀.₅Zr₀.₅O₂ (001), 8 cation planes thick, at the polar bulk's lattice, between two like electrodes, with Sr in place of all the outermost cations and 1 O removed for each outermost cation at the top face", "what_changes": "both electrodes", "about": "These values are gathered from the members' own records, and the series may have further members that aren't given here. A pair of members is compared in the methods that have both. The methods disagree on it if two put it in opposite orders, each by more than any stated margin, and it's otherwise too close to tell if one is within that margin. Signs are counted likewise. A percentage is null where the mean size is within the margin. Agreement between methods doesn't show that they're right.", "quantities": [{"quantity": "the electron barrier at the top electrode, with the polarisation pointing towards it, with HSE06's band edges, in eV"}, {"quantity": "the electron barrier at the top electrode, with the polarisation pointing towards it, in eV"}, {"quantity": "the electron barrier at the top electrode, with the polarisation pointing away from it, with HSE06's band edges, in eV"}, {"quantity": "the electron barrier at the top electrode, with the polarisation pointing away from it, in eV"}, {"quantity": "the upward polarisation in the film's middle, as a share of the bulk's at the same strain, after relaxing from the upward state", "methods_and_checks": ["Each is a shorted, periodic stack at 0 K, relaxed in r²SCAN+rVV10 in VASP from one domain, with interfaces that the learned potential PET-MAD proposed. The other methods are single points on that structure. The electrodes are strained onto the film, by amounts and in cells that can differ between members. An alloy is one ordered arrangement. A stack with an electrode of pure Fe, Co or Ni has collinear spin, and any other has no spin, even if it's magnetic. The barriers' changes on switching also miss our mark. Eight are a mean of 0.7 eV (130%) from measured ones, which is worse than guessing no change. SrRuO₃'s screening length on BaTiO₃ is 2.1 and 3.4 times two measured ones. An electrode twice as thick moved two stacks' changes by 0.05 eV (14 and 10%). Faces of nearly the same energy can have very different barriers, and the search can miss a lower one. Between HfO₂, Hf₀.₅Zr₀.₅O₂ and ZrO₂ on one electrode, beyond the usual shift between those films, 30% of the barriers differed by over 0.25 eV (14% of their mean), and the worst by 2.5 eV, which can reverse the change on switching. So such a difference may come from the face that was found, and not from the film or electrode."]}, {"quantity": "the downward polarisation in the film's middle, as a share of the bulk's at the same strain, after relaxing from the downward state", "methods_and_checks": ["Each is a shorted, periodic stack at 0 K, relaxed in r²SCAN+rVV10 in VASP from one domain, with interfaces that the learned potential PET-MAD proposed. The other methods are single points on that structure. The electrodes are strained onto the film, by amounts and in cells that can differ between members. An alloy is one ordered arrangement. A stack with an electrode of pure Fe, Co or Ni has collinear spin, and any other has no spin, even if it's magnetic. The barriers' changes on switching also miss our mark. Eight are a mean of 0.7 eV (130%) from measured ones, which is worse than guessing no change. SrRuO₃'s screening length on BaTiO₃ is 2.1 and 3.4 times two measured ones. An electrode twice as thick moved two stacks' changes by 0.05 eV (14 and 10%). Faces of nearly the same energy can have very different barriers, and the search can miss a lower one. Between HfO₂, Hf₀.₅Zr₀.₅O₂ and ZrO₂ on one electrode, beyond the usual shift between those films, 30% of the barriers differed by over 0.25 eV (14% of their mean), and the worst by 2.5 eV, which can reverse the change on switching. So such a difference may come from the face that was found, and not from the film or electrode."]}, {"quantity": "the top electrode's electron barrier with the polarisation pointing away from it, less that with it pointing towards it, in eV"}, {"quantity": "the top electrode's effective screening length, in Å"}, {"quantity": "the built-in voltage, as the top's electron barrier less the bottom's at no displacement field, in V"}, {"quantity": "the energy polarised upwards less downwards, in J/m²", "methods_and_checks": ["Each is a shorted, periodic stack at 0 K, relaxed in r²SCAN+rVV10 in VASP from one domain, with interfaces that the learned potential PET-MAD proposed. The other methods are single points on that structure. The electrodes are strained onto the film, by amounts and in cells that can differ between members. An alloy is one ordered arrangement. A stack with an electrode of pure Fe, Co or Ni has collinear spin, and any other has no spin, even if it's magnetic. These energies have no measured values to be checked against. Faces of nearly the same energy can have very different barriers, and the search can miss a lower one. Between HfO₂, Hf₀.₅Zr₀.₅O₂ and ZrO₂ on one electrode, beyond the usual shift between those films, 30% of the barriers differed by over 0.25 eV (14% of their mean), and the worst by 2.5 eV, which can reverse the change on switching. So such a difference may come from the face that was found, and not from the film or electrode."]}]}